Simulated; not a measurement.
{"formula": "PbBiVO5", "space_group": "P-1", "property": "phonon spectrum", "method": {"name": "harmonic phonons by finite displacements in r²SCAN", "program": "The DFT code for the forces and phonopy 4.13 for the interpolation, with our own scripts for the force constants and sums", "known_error": "In our tests of r²SCAN on insulators without moments, the highest optical frequency at Γ, without any longitudinal shift, was typically 1.3% from the measured one (91 crystals) and the entropy at 298 K 1.2% (62), with nine in ten within about 6 and 4%, but one soft polar mode was 30% too low."}, "notes": ["The force constants are from frozen waves at 8 distinct wavevectors, on a superlattice that is at least 11 Å across. One further wave was calculated apart, and the interpolation doesn't use it.", "The LO–TO splitting is from Born charges and ε∞ found by perturbation theory with r²SCAN.", "The optical frequencies at Γ are without the shift of the longitudinal modes.", "The sums over the modes are given whether or not the crystal survives to each temperature, and leave out anharmonicity and thermal expansion.", "An instability between the calculated wavevectors could be missed, as could a weak one to a uniform strain.", "The Debye temperature is that of a Debye spectrum with the same mean frequency, and can lie far from the usual one, which rests on the sound waves.", "Wavevectors q are in the reciprocal axes of the conventional cell.", "The vibrations are calculated without spin–orbit coupling, which can shift them with such heavy atoms.", "The remaining notes are on the crystal's structure and ground state.", "With spin–orbit coupling a gap in r²SCAN is usually too narrow, so it needn't be nearer the real one than the gap without."], "caution": "Some of these results are doubtful; see the notes after them.", "values": {"has_imaginary_modes": false, "highest_frequency_cm-1": 896, "optical_frequencies_at_gamma_cm-1": [43, 52, 57, 70, 74, 77, 84, 87, 87, 106, 112, 113, 128, 132, 136, 146, 157, 171, 174, 198, 200, 231, 235, 298, 313, 331, 333, 336, 351, 353, 367, 376, 394, 395, 449, 492, 529, 734, 736, 757, 785, 808, 809, 860, 862], "highest_longitudinal_frequency_at_gamma_cm-1": 896, "frequencies_at_zone_boundary_cm-1": {"q = (0, 1/2, 1/2)": [23, 42, 48, 49, 59, 63, 65, 73, 74, 82, 86, 112, 114, 125, 129, 141, 146, 153, 160, 178, 181, 189, 206, 233, 246, 268, 303, 312, 323, 330, 332, 345, 359, 365, 374, 384, 387, 448, 509, 524, 748, 757, 784, 804, 835, 845, 860, 861], "q = (0, 1/2, 0)": [28, 36, 40, 56, 57, 63, 64, 69, 75, 82, 92, 96, 108, 121, 128, 131, 138, 151, 158, 169, 174, 184, 184, 208, 246, 248, 297, 308, 325, 326, 333, 347, 358, 374, 380, 393, 401, 446, 521, 544, 732, 742, 758, 805, 813, 842, 861, 892], "q = (1/2, 0, 0)": [29, 40, 43, 52, 55, 57, 58, 61, 70, 78, 81, 104, 108, 109, 118, 129, 136, 138, 151, 164, 167, 176, 183, 208, 228, 268, 303, 314, 326, 337, 342, 356, 362, 365, 390, 406, 413, 449, 504, 520, 733, 735, 764, 773, 841, 855, 862, 863], "q = (1/2, 0, 1/2)": [30, 36, 46, 52, 54, 56, 63, 67, 80, 81, 99, 102, 105, 114, 117, 130, 131, 141, 161, 171, 175, 188, 234, 237, 239, 267, 308, 310, 323, 338, 348, 349, 359, 363, 373, 380, 428, 450, 496, 518, 744, 751, 795, 807, 811, 834, 861, 867], "q = (0, 0, 1/2)": [31, 36, 43, 44, 53, 63, 66, 75, 80, 84, 84, 101, 104, 114, 122, 124, 131, 149, 156, 162, 163, 184, 221, 242, 258, 273, 305, 320, 323, 327, 344, 347, 352, 359, 373, 381, 439, 445, 494, 527, 744, 746, 785, 792, 824, 847, 857, 880], "q = (1/2, 1/2, 0)": [38, 40, 49, 53, 56, 64, 66, 70, 74, 78, 85, 102, 112, 121, 126, 137, 139, 146, 156, 165, 180, 190, 204, 205, 235, 255, 300, 303, 321, 323, 338, 344, 357, 373, 374, 394, 413, 451, 504, 517, 736, 739, 771, 789, 829, 850, 861, 870], "q = (1/2, 1/2, 1/2)": [43, 46, 47, 52, 54, 64, 65, 73, 80, 86, 93, 101, 110, 128, 130, 135, 147, 158, 161, 166, 171, 195, 237, 245, 254, 265, 297, 301, 322, 330, 340, 344, 357, 360, 374, 375, 399, 449, 511, 519, 746, 764, 787, 814, 821, 826, 862, 869]}, "dispersion_cm-1": {"(ζ, 0, 0)": {"ζ = 0": [0, 0, 0, 43, 52, 57, 70, 74, 77, 84, 87, 104, 110, 113, 119, 128, 132, 142, 146, 157, 171, 195, 198, 212, 231, 237, 311, 313, 331, 333, 348, 353, 361, 367, 377, 395, 443, 449, 497, 529, 734, 736, 757, 786, 809, 860, 862, 875], "ζ = 1/4*": [8, 17, 35, 49, 53, 57, 60, 67, 77, 84, 91, 98, 109, 113, 123, 126, 128, 138, 155, 159, 163, 186, 192, 211, 228, 254, 304, 313, 327, 340, 348, 353, 361, 365, 376, 391, 440, 450, 500, 525, 732, 737, 760, 779, 824, 859, 862, 870], "ζ = 1/2": [29, 40, 43, 52, 55, 57, 58, 61, 70, 78, 81, 104, 108, 109, 118, 129, 136, 138, 151, 164, 167, 176, 183, 208, 228, 268, 303, 314, 326, 337, 342, 356, 362, 365, 390, 406, 413, 449, 504, 520, 733, 735, 764, 773, 841, 855, 862, 863]}, "(0, ζ, 0)": {"ζ = 0": [0, 0, 0, 43, 52, 57, 70, 74, 77, 84, 87, 87, 111, 113, 118, 128, 134, 146, 157, 165, 171, 191, 198, 208, 231, 235, 306, 313, 331, 333, 344, 353, 353, 367, 377, 395, 401, 449, 529, 546, 736, 737, 757, 808, 809, 840, 862, 891], "ζ = 1/4*": [16, 24, 38, 44, 52, 59, 68, 72, 76, 82, 89, 92, 110, 117, 125, 128, 139, 145, 159, 166, 174, 185, 191, 210, 234, 245, 301, 313, 325, 330, 339, 349, 355, 371, 378, 389, 407, 447, 525, 545, 734, 740, 758, 805, 812, 841, 862, 892], "ζ = 1/2": [28, 36, 40, 56, 57, 63, 64, 69, 75, 82, 92, 96, 108, 121, 128, 131, 138, 151, 158, 169, 174, 184, 184, 208, 246, 248, 297, 308, 325, 326, 333, 347, 358, 374, 380, 393, 401, 446, 521, 544, 732, 742, 758, 805, 813, 842, 861, 892]}, "(0, 0, ζ)": {"ζ = 0": [0, 0, 0, 43, 52, 60, 70, 74, 77, 84, 87, 88, 106, 112, 113, 128, 135, 146, 154, 157, 171, 188, 198, 218, 231, 277, 300, 313, 331, 333, 346, 351, 353, 367, 376, 395, 419, 449, 497, 529, 736, 757, 765, 799, 809, 843, 862, 887], "ζ = 1/4*": [15, 25, 39, 44, 49, 60, 67, 72, 78, 84, 86, 101, 106, 111, 118, 128, 132, 148, 150, 162, 169, 186, 216, 226, 236, 276, 307, 315, 327, 331, 343, 351, 352, 363, 378, 382, 431, 448, 495, 528, 739, 752, 775, 798, 812, 846, 859, 885], "ζ = 1/2": [31, 36, 43, 44, 53, 63, 66, 75, 80, 84, 84, 101, 104, 114, 122, 124, 131, 149, 156, 162, 163, 184, 221, 242, 258, 273, 305, 320, 323, 327, 344, 347, 352, 359, 373, 381, 439, 445, 494, 527, 744, 746, 785, 792, 824, 847, 857, 880]}}, "density_of_states": {"bin_width_cm-1": 50, "percent_of_modes": [7, 16, 13, 10, 6, 3, 12, 9, 3, 1, 4, 0, 0, 0, 3, 5, 4, 5]}, "mean_frequency_cm-1": 311, "mean_frequency_by_element_cm-1": {"Pb": 67, "Bi": 104, "V": 412, "O": 381}, "debye_temperature_of_the_mean_frequency_K": 597, "widest_gap_cm-1": 185, "branch_groups": [{"branches": 38, "range_cm-1": [0, 452], "kinetic_energy_percent": {"O": 59, "Pb": 16, "Bi": 16, "V": 10}}, {"branches": 2, "range_cm-1": [491, 546], "kinetic_energy_percent": {"O": 93}}, {"branches": 8, "range_cm-1": [731, 896], "kinetic_energy_percent": {"O": 73, "V": 26}}], "zero_point_energy_meV_per_atom": 57.9, "vibrational_free_energy_meV_per_atom": {"50 K": 57, "100 K": 53, "200 K": 37, "298 K": 13, "600 K": -100, "1000 K": -305}, "vibrational_entropy_J_per_K_mol_atoms": {"50 K": 4.3, "100 K": 10.4, "200 K": 20.3, "298 K": 27.6, "600 K": 42.9, "1000 K": 55.0}, "isochoric_heat_capacity_J_per_K_mol_atoms": {"50 K": 6.4, "100 K": 11.4, "200 K": 17.0, "298 K": 19.9, "600 K": 23.2, "1000 K": 24.3}, "isochoric_specific_heat_at_298_K_J_per_g_K": 0.291, "mean_on_site_force_constant_N_per_m": {"Pb": 79, "Bi": 209, "V": 774, "O": 193}, "rms_displacement_along_one_axis_at_298_K_Å": null, "rms_displacement_along_one_axis_at_0_K_Å": null, "rms_displacement_by_axis_at_298_K_Å": null}, "structure": {"cell": {"a": 5.877, "b": 7.129, "c": 7.181, "alpha": 105.46, "beta": 111.28, "gamma": 99.47}, "sites": [["Pb", "2i", 0.1669, 0.1127, 0.3206], ["Bi", "2i", 0.4087, 0.7442, 0.9654], ["V", "2i", 0.1766, 0.6543, 0.3661], ["O", "2i", 0.0423, 0.4007, 0.2025], ["O", "2i", 0.0551, 0.2327, 0.6383], ["O", "2i", 0.2588, -0.0057, 0.9587], ["O", "2i", 0.3652, 0.6764, 0.622], ["O", "2i", 0.3717, 0.792, 0.2889]], "relaxed_in": "r²SCAN", "starting_structure": "a calculated one from the Materials Project"}, "ground_state": {"method": "r²SCAN", "program": "dft", "energy_above_hull_meV_per_atom": 0, "magnetic_order": "none"}, "notes_on_the_results": {"notes": ["No mode is imaginary at the wavevectors that were calculated. Between them the interpolation dips to 16i cm⁻¹ in a few modes, which is probably its own error. Calculated directly at q = (1/4, 0, −1/4), where it gave 12i, the lowest mode is 15 cm⁻¹. At its other dips, calculated directly, the lowest mode is 14 cm⁻¹ at q = (1/8, −1/4, 1/8).", "The zone's boundary is listed only where a wave doubles the cell. The softest mode there has 43% of its kinetic energy on Bi, 36% on Pb and 13% on O.", "The displacements are unsettled and may be far off, and the sums at 50 to 200 K are less sure than the rest, since they rest on the longest waves, which the interpolation makes too soft.", "The dispersion's lines are in the reciprocal axes of the conventional cell, and run from Γ up to the wave that doubles the primitive cell. A point with * is interpolated, which is least sure for the lowest branches, and can make a real mode imaginary. At ζ = 0 the longitudinal modes have their shift for that direction. Here the interpolation may well make the lowest modes too soft.", "The remaining notes are on the crystal's structure and ground state.", "Without spin–orbit coupling, a wide gap in r²SCAN of an oxide of Bi is typically within about 10% of the measured edge of absorption."]}, "run_times": {"this_property": ["r²SCAN single point, 266 runs: from 9 s (16 atoms, 96 k-points) to 4.2 min (128 atoms, 12 k-points) on 16 vCPUs, summing to 3.2 h.", "r²SCAN single point (16 atoms, 64 k-points): 23 s on 4 vCPUs (AMD EPYC).", "r²SCAN DFPT permittivity and Born charges with their ground state (16 atoms, 36 k-points, further k-points of its own for the field's response): 15 s on 16 vCPUs (AMD EPYC).", "phonopy, phonon spectrum and thermal properties from given force constants (16 atoms): 7 s on 4 vCPUs (AMD EPYC).", "phonopy, phonon density of states from given force constants (16 atoms): 4 s on 4 vCPUs (AMD EPYC).", "phonopy, phonon dispersion from given force constants (16 atoms): 2 s on 4 vCPUs (AMD EPYC).", "Together these used 51 vCPU-hours."]}}